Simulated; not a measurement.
{"formula": "La2O2Te", "space_group": "I4/mmm", "property": "relaxed structure and ground state", "method": {"name": "revPBE+D3", "program": "dft", "in_general": "The crystal is relaxed with density functional theory in a plane-wave PAW code, using revPBE+D3, with spin. That is revPBE, a GGA functional, with the D3(BJ) correction for dispersion forces. DFT starts from a learned potential's guess (PET-MAD or PET-OMat) where that lies near the starting structure, and from the starting structure too where the guess goes far. A few collinear magnetic orders are tried wherever a moment survives, and the relaxation keeps the starting symmetry unless such an order lowers it. All this is at 0 K, for perfectly ordered crystals, without zero-point energy, spin–orbit coupling or a Hubbard U.", "caveats": ["Spin–orbit coupling, which is left out, may narrow this gap. In our tests on 257 tellurides, pooled over methods from PBE and r²SCAN to hybrids and G₀W₀, it took 0.2 eV off the gap in the median, and up to 0.6."]}, "values": {"volume_Å3_per_atom": 21.71, "density_g_per_cm3": 6.69, "formation_energy_eV_per_atom": -3.008, "band_gap_eV": 2.14, "least_direct_gap_eV": 2.22, "magnetic_order": "none"}, "structure": {"cell": {"a": 4.096, "c": 12.939}, "sites": [["La", "4e", 0, 0, 0.3429], ["O", "4d", 0, 0.5, 0.25], ["Te", "2a", 0, 0, 0]], "relaxed_in": "revPBE+D3", "starting_structure": "a measured one from the Crystallography Open Database", "before_relaxation": {"space_group": "I4/mmm", "cell": {"a": 4.123, "c": 13.096}, "sites": [["La", "4e", 0, 0, 0.3417], ["O", "4d", 0, 0.5, 0.25], ["Te", "2a", 0, 0, 0]]}}, "measured": ["Measured at an unlisted temperature: a = 4.123 Å and c = 13.096 Å (Weber and Schleid, Zeitschrift für anorganische und allgemeine Chemie 625, 1833, 1999; COD 1522145). The relaxed volume is 2.5% smaller. In the measured cell, the relaxed fractional coordinates put every atom within 0.02 Å of its measured place."], "notes_on_the_results": {"notes": ["Relaxed La₂O₂Te: space group I4/mmm, 5 atoms in the primitive cell, 21.71 Å³ per atom, 6.69 g/cm³", "Neighbours: La has 4 O at 2.38 Å and 4 Te at 3.54 Å [LaO₄Te₄ square antiprism]. O has 4 La at 2.38 Å. Te has 8 La at 3.54 Å. The shortest La–La distance is 3.76 Å.", "Formation energy: −3.008 eV per atom, from double hcp La (space group P6_3/mmc), O₂ molecules and trigonal Te (space group P3_121).", "Magnetism: no moments survive from a start with parallel spins.", "Band gap (revPBE+D3): 2.14 eV, indirect, from a point near k = (0.25, 0, 0) to the zone-boundary point k = (0, 0, 1). The least direct gap is 2.22 eV, at Γ. Spin–orbit coupling, which is left out, may narrow this gap. In our tests on 257 tellurides, pooled over methods from PBE and r²SCAN to hybrids and G₀W₀, it took 0.2 eV off the gap in the median, and up to 0.6. Here k is in the reciprocal axes of the conventional cell."]}, "run_times": {"this_calculation": ["revPBE+D3 single point, 2 runs (5 atoms): 7 s (400 k-points) and 12 s (100 k-points, spin-polarised) on 4 vCPUs.", "revPBE+D3 relaxation (5 atoms, 100 k-points, 6 steps): 6 s on 4 vCPUs (AMD EPYC).", "revPBE+D3 single point with band energies, 2 runs (5 atoms, 100 k-points): 5 s (bands at 13 k-points) and 6 s (bands at 61 k-points) on 4 vCPUs (AMD EPYC).", "s-dftd3, D3 dispersion energies at several volumes (5 atoms): 1 s on 4 vCPUs (Intel Xeon).", "Together these used 2.5 vCPU-minutes."]}}